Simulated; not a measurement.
{"material": "amorphous Si₂N₂O", "defect": "interstitial Mg", "method": "These results are calculated by density functional theory, in the hybrid HSE06 unless a key names another functional. The film is modelled by 6 periodic cells, with no surface, which were chosen from 32 for a low energy, a wide gap and few dangling bonds. First the learned potential PET-MAD-S 1.6 quenched 1 from the melt at about 60 K/ps, with springs to keep hot anions from pairing; learned NEP potentials quenched 5 from the melt at about 4 K/ps and a chosen density, with springs against gas molecules, and the learned PET-MAD-S 1.6 annealed those. r²SCAN then aged each by keeping whichever of over 100 local disturbances lowered it, and r²SCAN+rVV10 relaxed it to zero stress. Plain r²SCAN then relaxed its atoms once more. Each site is a random hollow of a cell. The film only relaxes about the defect, and isn't melted or annealed with it, so an impurity that was there during growth may be bonded otherwise. The search can move the defect by a bond or more, and to another place at each charge. Our plane-wave PAW DFT code relaxed each charge at fixed volume and spin, first in r²SCAN (500 eV) from distorted starts and from the neighbouring charges' structures, and then in HSE06 (450 eV) from the best of those, at the k-point (¼, ¼, ¼), with Γ too for the band edges. Spin–orbit coupling and zero-point motion are left out. Charged cells have Kumagai and Oba's correction, and vertical levels that of Gake et al., both in our own code, with the film's dielectric constants from perturbation theory in r²SCAN, at Γ in one to three of its cells.", "known_error": "In our tests, mostly on vacancies, H and main-group guests in oxides and nitrides, a site's thermodynamic level in HSE06 moved by 0.05 eV in VASP at the same structures (root mean square), by 0.2 in a cell four times as large, and by 0.2 with 60% more starts, which moved a mean of six sites by 0.1. Most hardly moved, and a few by 1 eV or more. Those starts moved HSE06's vertical levels by 0.4 eV, and formation energies in both HSE06 and r²SCAN by 0.2, apart from two sites in Si₃N₄. Where we compared them, HSE06's gaps of such cells lay from about 1.5 eV under measured ones (SiO₂ and AlN) to about 1 over (Nb₂O₅), so whether a level near an edge is in a real film's gap isn't settled.", "check_against_measurements": "We found no measured level of an identified defect in an amorphous nitride. In HSE06, eleven vertical levels in amorphous oxides were 0.9 eV from measured absorption, photoemission and detrapping energies (root mean square), which misses our bar of 0.6, though an absorption also has the attraction that these leave out. The error in a change was 1.2 eV, against 2.1 for predicting none. HSE06's thermodynamic levels in two silicate glasses failed against redox potentials in melts: under 80% of pairs were in order, and changes were worse than predicting none. A melt compensates each charge and these cells don't, and the errors follow the defect's charge, by about 1 eV for each unit.", "definitions": "A level is the Fermi level at which two relaxed charges are equal in energy, whatever barrier lies between them. A vertical level keeps the atoms of its first charge, and has no attraction between electron and hole. Each method's edges are its own highest filled and lowest empty levels of the same cell with nothing added. They can be tail states, and they and the film's own traps can lie on the miscoordinated atoms that a fast quench leaves. U is the level at which a charge gains an electron less that at which it loses one. It is given only at sites where every carrier is on or beside the defect, and the spin on the Mg changes in both steps with no bond between anions made or broken, so its mean needn't be the difference of the mean levels. A carrier counts as spread if under about half of it lies in a sphere of 15 atoms' volume. So small a cell can't hold a shallow, hydrogen-like state. A state with no unpaired electron is spin-restricted. Each method has its own state of each charge, which is the lowest that it found, except that one with a spread carrier has to be 0.7 eV lower to count, and one with a carrier trapped elsewhere 0.5 eV. Charges that weren't tried can be lower, as the film itself can trap further carriers. A bond is any contact within 0.45 Å of the covalent radii's sum that no third atom bridges at over 80°. Formation energies have the Fermi level at the method's own valence edge, and exchange atoms with hcp Mg. They leave out what the glass itself gained, where undoing the defect shows a gain. If the Mg held all the change, its formal valence would be the charge. An atom's spin or share is that in its Voronoi cell.", "charges_tried": ["+2", "+1", "0"], "site": "4 of 6", "place_angstrom": [2.34, 1.39, 6.08], "the_host_cells_atoms_by_number_of_bonds_in_r2scan": {"N": {"2": 1, "3": 42, "4": 1}, "O": {"2": 21, "3": 1}, "Si": {"4": 43, "5": 1}}, "structure_before_relaxing_made_from_the_r2scan_host": {"lattice_angstrom": [[10.914, -0.054, 0.13], [-0.053, 10.966, 0.241], [0.13, 0.241, 10.804]], "positions_angstrom": {"N1": [7.07, 7.89, 7.65], "N2": [8.35, 8.56, 3.06], "N3": [9.15, 5.31, 3.82], "N4": [4.66, 2.95, 1.29], "N5": [0.16, 7.31, 9.92], "N6": [0.18, 7.77, 3.77], "N7": [9.4, 1.36, 2.13], "N8": [4.72, 7.59, 9.45], "N9": [7.15, 4.11, 5.3], "N10": [1.96, 6.48, 0.44], "N11": [10.13, 6.5, 1.86], "N12": [2.48, 6.41, 8.42], "N13": [0.32, 10.53, 9.38], "N14": [7.04, 9.57, 5.29], "N15": [10.69, 0.41, 7.08], "N16": [4.58, 2.88, 9.33], "N17": [0.65, 8.8, 1.21], "N18": [1.11, 5.06, 3.79], "N19": [4.57, 0.67, 7.57], "N20": [6.7, 1.43, 5.86], "N21": [6.26, 9.37, 9.93], "N22": [10.74, 10.15, 3.73], "N23": [9.74, 8.45, 8.15], "N24": [2.72, 9.41, 2.91], "N25": [6.81, 4.29, 10.28], "N26": [9.08, 0.67, 4.9], "N27": [0.22, 2.04, 4.36], "N28": [8.83, 8.58, 10.92], "N29": [4.14, 2.86, 6.56], "N30": [2.09, 1.67, 8.58], "N31": [4.63, 4.91, 4.65], "N32": [6.81, 4.12, 2.55], "N33": [9.22, 5.74, 6.67], "N34": [9.28, 2.9, 6.58], "N35": [4.42, 7.42, 1.33], "N36": [1.86, 0.17, 0.3], "N37": [9.03, 4.03, 0.93], "N38": [4.16, 11.0, 5.42], "N39": [3.83, 0.69, 2.48], "N40": [4.1, 5.25, 10.42], "N41": [7.07, 0.14, 3.15], "N42": [5.15, 9.08, 3.41], "N43": [2.75, 3.19, 3.56], "N44": [4.99, 5.14, 7.8], "O45": [4.12, 9.87, 0.55], "O46": [9.26, 8.27, 5.68], "O47": [2.71, 5.19, 6.16], "O48": [7.08, 1.91, 0.96], "O49": [8.5, 10.62, 9.13], "O50": [2.2, 10.32, 7.25], "O51": [0.53, 4.55, 7.42], "O52": [0.39, 3.21, 2.02], "O53": [0.66, 7.03, 6.59], "O54": [3.16, 6.91, 3.8], "O55": [2.4, 3.08, 10.89], "O56": [7.64, 10.5, 0.95], "O57": [7.62, 6.35, 1.67], "O58": [9.33, 3.99, 8.99], "O59": [6.92, 3.19, 7.84], "O60": [5.27, 2.46, 3.88], "O61": [7.24, 6.82, 5.12], "O62": [8.61, 6.26, 9.69], "O63": [4.64, 9.01, 7.33], "O64": [10.91, 2.27, 10.65], "O65": [2.31, 8.95, 9.78], "O66": [3.49, 5.1, 2.18], "Si67": [10.14, 1.57, 5.9], "Si68": [4.92, 8.69, 10.79], "Si69": [10.18, 0.81, 3.57], "Si70": [3.12, 10.66, 1.51], "Si71": [9.83, 4.28, 7.47], "Si72": [10.1, 2.67, 1.21], "Si73": [4.06, 10.4, 3.85], "Si74": [8.49, 4.71, 10.17], "Si75": [4.24, 4.56, 6.29], "Si76": [7.34, 8.14, 6.09], "Si77": [5.95, 3.99, 4.05], "Si78": [0.45, 7.12, 0.78], "Si79": [3.76, 2.05, 8.1], "Si80": [3.02, 5.13, 3.75], "Si81": [7.46, 0.29, 4.84], "Si82": [9.49, 7.61, 9.65], "Si83": [1.08, 3.31, 3.5], "Si84": [1.27, 9.93, 10.63], "Si85": [4.96, 1.43, 6.0], "Si86": [6.85, 9.4, 3.58], "Si87": [3.91, 3.59, 10.72], "Si88": [3.82, 10.33, 7.02], "Si89": [7.53, 2.85, 6.39], "Si90": [4.01, 2.37, 2.79], "Si91": [1.83, 7.37, 9.63], "Si92": [4.12, 6.09, 8.93], "Si93": [8.19, 5.49, 5.26], "Si94": [9.91, 10.19, 8.44], "Si95": [7.82, 0.76, 1.75], "Si96": [9.74, 8.76, 4.12], "Si97": [0.96, 9.08, 2.88], "Si98": [5.79, 8.5, 8.45], "Si99": [8.3, 4.97, 2.28], "Si100": [8.69, 7.56, 1.66], "Si101": [5.88, 3.93, 8.82], "Si102": [3.5, 6.02, 0.91], "Si103": [1.57, 5.78, 7.13], "Si104": [6.31, 3.32, 1.07], "Si105": [1.55, 1.88, 10.25], "Si106": [3.93, 7.98, 2.88], "Si107": [10.0, 7.32, 6.88], "Si108": [7.79, 9.88, 10.4], "Si109": [1.26, 0.34, 7.84], "Si110": [10.73, 6.05, 3.49], "Mg111": [2.34, 1.39, 6.08]}}, "gap_in_hse06_ev": 4.78, "gap_in_r2scan_ev": 3.81, "levels": [{"charges": "+2/+1", "above_valence_edge_in_hse06_ev": 2.71, "below_conduction_edge_in_hse06_ev": 2.06, "above_valence_edge_in_r2scan_ev": 2.02}, {"charges": "+1/0", "above_valence_edge_in_hse06_ev": 2.97, "below_conduction_edge_in_hse06_ev": 1.81, "above_valence_edge_in_r2scan_ev": 2.36}], "vertical_levels": [{"from_charge": "0", "to_charge": "+1", "above_valence_edge_in_hse06_ev": 0.59, "below_conduction_edge_in_hse06_ev": 4.19}], "u_by_charge_in_hse06_ev": {"+1": 0.26}, "states_in_hse06": [{"charge": "+2", "unpaired_electrons": 0, "lowest_of_the_charges_tried_at_fermi_levels": "below 2.71 eV", "formation_energy_in_r2scan_ev": -3.27, "correction_included_in_hse06_ev": 1.37, "bonds_of_the_added_Mg": "N at 2.00, N at 2.19, N at 2.25, N at 2.43 Å", "unpaired_electrons_tried_in_either_method": [0], "starts": {"HSE06": 1, "r²SCAN": 8}, "largest_force_ev_per_angstrom": 0.04, "relaxed_positions_of_atoms_that_moved_over_0.15_angstrom": {"N27": [0.34, 1.99, 4.47], "N29": [3.96, 2.77, 6.49], "N39": [4.03, 0.62, 2.36], "N43": [2.67, 2.75, 3.46], "O50": [2.16, 10.51, 7.13], "O54": [3.21, 7.04, 3.85], "Si80": [3.03, 5.4, 3.83], "Mg111": [2.4, 1.57, 5.05]}}, {"charge": "+1", "unpaired_electrons": 1, "carriers": "on or beside the defect", "lowest_of_the_charges_tried_at_fermi_levels": "above 2.71 eV and below 2.97 eV", "formation_energy_in_r2scan_ev": -1.25, "correction_included_in_hse06_ev": 0.43, "bonds_of_the_added_Mg": "N at 2.06, N at 2.25, N at 2.38, N at 2.43 Å", "atoms_with_most_spin": [{"atom": "Mg111", "spin": 0.32}, {"atom": "Si109", "spin": 0.22, "from_the_added_atom_angstrom": 3.0, "bonds": "O at 1.68, N at 1.75, N at 1.76, N at 1.81 Å"}], "unpaired_electrons_tried_in_either_method": [1], "starts": {"HSE06": 1, "r²SCAN": 13}, "largest_force_ev_per_angstrom": 0.023, "relaxed_positions_of_atoms_that_moved_over_0.15_angstrom": {"N39": [3.96, 0.64, 2.41], "N43": [2.68, 2.86, 3.54], "Si80": [3.03, 5.35, 3.83], "Mg111": [2.33, 1.75, 5.23]}}, {"charge": "0", "unpaired_electrons": 0, "carriers": "on or beside the defect", "lowest_of_the_charges_tried_at_fermi_levels": "above 2.97 eV", "formation_energy_in_r2scan_ev": 1.11, "bonds_of_the_added_Mg": "N at 2.02, N at 2.33, N at 2.34, Si at 2.50, N at 2.53 Å", "other_minima": [{"uncorrected_energy_over_this_in_hse06_ev": 0.07, "unpaired_electrons": 0}, {"uncorrected_energy_over_this_in_hse06_ev": 0.48, "unpaired_electrons": 2, "carriers": "some trapped elsewhere in the film"}], "unpaired_electrons_tried_in_either_method": [0, 2], "starts": {"HSE06": 3, "r²SCAN": 20}, "largest_force_ev_per_angstrom": 0.04, "relaxed_positions_of_atoms_that_moved_over_0.15_angstrom": {"N13": [0.14, 10.65, 9.66], "N43": [2.68, 2.93, 3.5], "O50": [2.19, 10.16, 7.3], "O52": [0.32, 3.33, 1.96], "O55": [2.38, 2.93, 10.86], "Si80": [3.03, 5.31, 3.8], "Si94": [9.99, 10.27, 8.58], "Si105": [1.46, 1.72, 10.2], "Si109": [1.45, 0.71, 7.19], "Mg111": [2.39, 1.87, 5.2]}}]}